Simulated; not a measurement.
{"material": "amorphous As₃₀Si₂₄Te₂₆Se₂₀", "nominal_atomic_percent": {"As": 30.0, "Se": 20.0, "Si": 24.0, "Te": 26.0}, "how_its_cells_were_made": "A learned potential (a NEP) cooled 6 melts of about 100 atoms (starting temperature 1200 K) at 0.7 K/ps, under 0.3 GPa, and another, PET-MAD, annealed them. VASP, in r²SCAN+rVV10 without spin, then relaxed each glass's atoms and volume at 0 K. The melts were cooled under a load, which was chosen to bring six trial glasses near their measured densities. So fast a quench leaves more disorder than a real glass has, and the composition may really crystallise or unmix.", "cell": "Number 1 of 6. One cell's values scatter about the glass's.", "atoms_in_the_cell": {"As": 30, "Se": 20, "Si": 24, "Te": 26}, "structure": {"method": "A learned potential's quench, last relaxed in r²SCAN+rVV10 by our DFT code.", "cubic_cell_side_angstrom": 14.451, "positions_angstrom": {"As": [[13.58, 8.13, 8.51], [12.73, 5.79, 1.58], [5.18, 7.72, 5.01], [7.94, 8.98, 1.81], [7.34, 11.67, 4.28], [12.04, 4.02, 14.39], [8.98, 13.14, 1.37], [9.18, 8.06, 9.25], [6.24, 5.53, 4.51], [6.75, 0.88, 13.97], [13.8, 13.84, 11.6], [4.25, 4.2, 5.23], [13.32, 3.44, 10.29], [5.51, 0.34, 11.95], [13.67, 11.71, 2.0], [9.0, 9.85, 3.94], [11.58, 10.53, 1.49], [7.03, 8.51, 6.43], [4.32, 8.2, 11.7], [1.86, 13.95, 11.74], [3.71, 7.07, 6.96], [6.79, 10.9, 13.32], [6.07, 10.52, 2.46], [0.14, 9.41, 2.26], [2.63, 9.3, 7.25], [11.27, 11.12, 10.65], [0.45, 4.61, 1.56], [12.85, 7.43, 10.75], [10.36, 11.85, 14.17], [6.59, 7.21, 12.01]], "Se": [[9.88, 3.94, 8.7], [1.56, 9.93, 10.7], [10.77, 1.25, 11.48], [9.63, 6.4, 3.39], [7.73, 5.09, 6.4], [4.51, 13.98, 8.36], [13.45, 9.92, 5.48], [10.44, 2.75, 2.54], [12.19, 0.37, 0.47], [1.43, 1.91, 7.22], [2.33, 1.64, 10.71], [5.35, 13.9, 0.92], [11.57, 4.47, 5.53], [7.2, 4.52, 0.52], [13.76, 10.39, 13.32], [1.07, 13.13, 8.71], [14.31, 2.58, 2.83], [9.97, 8.28, 13.09], [4.4, 4.04, 12.88], [4.11, 0.46, 4.88]], "Si": [[10.06, 11.64, 2.91], [12.75, 1.09, 10.3], [8.99, 5.74, 9.85], [5.3, 0.95, 6.76], [5.59, 7.84, 8.25], [6.82, 12.15, 0.93], [13.31, 11.94, 4.36], [11.26, 4.79, 3.29], [13.91, 0.79, 13.47], [4.89, 9.42, 13.68], [5.0, 2.34, 3.93], [10.84, 8.79, 10.93], [10.94, 3.4, 10.71], [5.59, 2.93, 0.08], [0.05, 0.07, 7.18], [5.74, 5.73, 13.68], [8.84, 10.01, 14.19], [1.12, 8.94, 5.44], [1.06, 9.52, 0.1], [1.43, 8.32, 9.07], [12.44, 2.34, 1.55], [0.03, 8.75, 11.91], [2.47, 0.54, 8.71], [9.76, 5.93, 5.66]], "Te": [[8.36, 0.19, 9.17], [0.34, 6.52, 5.26], [7.4, 2.02, 3.59], [1.97, 5.98, 3.11], [4.78, 7.45, 0.85], [9.76, 5.05, 12.16], [1.75, 0.25, 14.27], [10.56, 7.94, 7.0], [6.2, 10.99, 6.53], [12.69, 10.63, 8.47], [11.05, 12.9, 4.85], [12.12, 0.49, 7.9], [4.83, 3.28, 7.62], [7.34, 12.82, 11.0], [1.29, 7.23, 13.5], [2.13, 6.07, 9.74], [6.67, 2.15, 10.54], [3.76, 2.86, 1.8], [5.37, 9.77, 9.86], [2.38, 9.87, 3.48], [6.34, 5.73, 9.8], [9.31, 11.56, 8.96], [7.76, 0.63, 6.32], [3.08, 11.06, 14.33], [0.56, 13.71, 4.86], [14.15, 3.39, 12.83]]}}, "density": {"method": "The volume that VASP's r²SCAN+rVV10 gave after the learned potential's quench.", "known_error": "It was about 4% under the measured density in 32 chalcogenide glasses and films.", "g_per_cm3": 4.3}, "thermal_conductivity": {"method": "Calculated by the harmonic theory of Allen and Feldman, in r²SCAN+rVV10 without spin, by our plane-wave PAW DFT code. That relaxed the cell's atoms again at its volume, to 0.003 eV/Å, and found its force constants by perturbation theory, at 300 eV and Γ. They were interpolated to 4×4×4 wavevectors, with the long-ranged forces of the Born charges. A mode's diffusivity sums its couplings to the others by the heat flux, and we gave that sum's delta function a Gaussian's standard deviation of 0.44 meV, which is four spacings of the lower half of the modes. The modes have Bose–Einstein statistics, and the structure is frozen at every temperature. Anharmonicity, the long free paths of sound waves, any electrons' heat and a film's interfaces are left out.", "known_error": "It usually reads low, and it failed its check on changes. For about 35 chalcogenide glasses and films at room temperature, it gave a median of about 0.75 of the measured value, and 0.6 to 1.15 for eight in ten. Most bulk selenides read about 0.7, as did Ge₂Sb₂Te₅, the best-measured film, while one laboratory's films and two Te-rich glasses mostly read high. It followed the changes among bulk Ge–Ga–Se glasses, but among like tellurides it did worse than assuming none. Other temperatures are unchecked, and many such glasses soften or crystallise below 600 K.", "at_300_k_w_per_m_k": 0.14, "along_x_y_and_z_at_300_k_w_per_m_k": [0.141, 0.107, 0.173], "by_temperature_w_per_m_k": {"100 K": 0.124, "150 K": 0.132, "200 K": 0.136, "250 K": 0.139, "300 K": 0.14, "400 K": 0.142, "500 K": 0.143, "600 K": 0.143}}, "dielectric_response": {"method": "Perturbation theory in r²SCAN+rVV10 by our DFT code, on one shifted k-point, with the ions' part from the harmonic modes at Γ. One soft mode can dominate that part in a cell.", "known_error": "These weren't checked against measurements, and defect levels in a quenched cell's gap can inflate them. In 99 chalcogenide cells the electronic constant was a median 6% above that of a method in VASP, and the static one 9%.", "electronic_dielectric_constant": 8.97, "static_dielectric_constant": 11.8, "mean_born_charges_e": {"As": -0.05, "Se": -1.46, "Si": 2.0, "Te": -0.66}}, "run_times": ["r²SCAN+rVV10 relaxation, perturbation theory with a field and Allen–Feldman sums in our DFT code (100 atoms): 880 s on 16 vCPUs (AMD EPYC)."]}